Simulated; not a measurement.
{"formula": "ZrBr2Cl6", "space_group": "C2/c", "property": "band gap", "method": {"name": "HSE06, without phonons or spin–orbit coupling, but for the values that name the coupling", "program": "dft", "known_error": "In our tests on 150 semiconductors to which it gave 1 to 4 eV, HSE06 missed the measured gap by 0.3 eV on average, and was up to about 1 eV too narrow in ionic ones."}, "notes": ["HSE06's band edges were sought on its k-mesh, at points where the ground state's bands lie at or near their edges, and where its own levels pointed to a narrower gap. So a place that symmetry doesn't fix is usually taken from those bands, and is only rough.", "Coordinates of k are in the reciprocal axes of the conventional cell."], "structure": {"cell": {"a": 14.327, "b": 11.946, "c": 6.844, "beta": 115.12}, "sites": [["Zr", "4e", 0, 0.0922, 0.25], ["Br", "8f", 0.1338, 0.4996, 0.5007], ["Cl", "8f", 0.0989, 0.0716, 0.6572], ["Cl", "8f", 0.1239, 0.2181, 0.2496], ["Cl", "8f", 0.1338, 0.3611, 0.7555]], "relaxed_in": "r²SCAN+rVV10", "starting_structure": "a calculated one from the Alexandria database"}, "values": {"band_gap_eV": 3.42, "gap_type": "indirect", "valence_top_at": "Γ", "conduction_bottom_at": "near k = (0.56, 0, −0.51)", "least_direct_gap_eV": 3.48, "least_direct_gap_at": "Γ", "band_gap_with_spin_orbit_eV": 3.38}, "ground_state": {"method": "r²SCAN+rVV10", "program": "dft", "energy_above_hull_meV_per_atom": 38, "band_gap_eV": 2.42, "magnetic_order": "none"}, "notes_on_the_results": {"notes": ["The gap with spin–orbit coupling is HSE06's, less the 0.04 eV that the coupling takes from the gap in r²SCAN on this structure."]}, "run_times": {"this_property": ["HSE06 single point with band energies (18 atoms, 24 k-points, bands at 4 k-points): 39 s on 32 vCPUs (Intel Xeon).", "r²SCAN single point (18 atoms, 24 k-points): 26 s on 4 vCPUs (Intel Xeon).", "r²SCAN single point (18 atoms, 90 k-points): 17 s on 16 vCPUs (Intel Xeon).", "r²SCAN single point with band energies, 3 runs (18 atoms, 24 k-points): from 6 s (bands at 15 k-points) to 11 s (bands at 51 k-points) on 16 vCPUs, summing to 24 s.", "r²SCAN+SOC single point with band energies (18 atoms, 24 k-points, with a search for the band edges over many further k-points): 17 s on 16 vCPUs (Intel Xeon).", "Together these used 38 vCPU-minutes.", "Of these, the runs added for a study of the band edges with spin–orbit coupling (methods run: r²SCAN, r²SCAN+SOC) used 17 vCPU-minutes.", "A calculation may also rest on runs that weren't added for it."]}}